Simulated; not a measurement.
{"formula": "K2SrP4O12", "space_group": "I-4", "property": "point defect", "of": {"defect": "C on O's site", "site": ["O", "8g", 0.0535, 0.8045, 0.5651]}, "method": {"name": "r²SCAN supercell at one k-point, searched from several starting structures in PBEsol, corrected for its size, and set against HSE06's band edges", "program": "VASP 6.6.1, with our DFT code for the band edges and the permittivity, and pydefect 0.10.1 for the correction", "known_error": "Twenty-four acceptors' levels were 0.26 eV from measured ones on average, and mostly too deep; formation energies were 0.5 eV off for Schottky and Frenkel pairs, nearly all in halides, and a like calculation of neutral oxygen vacancies was 0.8 eV off."}, "notes": ["Only the nearest neighbours are listed, so longer bonds may be left out.", "The remaining notes are on the crystal's structure and ground state.", "The gap in r²SCAN is typically 20 to 30% too narrow, by our tests."], "caution": "Some of these results are doubtful; see the notes after them.", "structure": {"cell": {"a": 7.441, "c": 10.164}, "sites": [["K", "4e", 0, 0, 0.1737], ["Sr", "2c", 0, 0.5, 0.25], ["P", "8g", 0.1586, 0.2193, 0.5338], ["O", "8g", 0.0535, 0.8045, 0.5651], ["O", "8g", 0.1134, 0.6926, 0.0415], ["O", "8g", 0.1887, 0.7521, 0.3369]], "relaxed_in": "r²SCAN", "starting_structure": "a measured one from the Crystallography Open Database"}, "values": {"stable_charges": null, "transition_levels": null, "formation_energy_with_fermi_level_at_valence_band_top_eV": null, "formation_energy_with_fermi_level_in_mid_gap_eV": null}, "ground_state": {"method": "r²SCAN", "program": "our DFT code", "energy_above_hull_meV_per_atom": 0, "magnetic_order": "none"}, "notes_on_the_results": {"notes": ["Charges from +4 to −2 were calculated, in a supercell of 76 atoms whose images lie 10.5 Å apart. There, at one k-point, VASP relaxed 22 defect structures with PBEsol, and then, with r²SCAN, the best at each charge that the defect held. A relaxation stops, often at its first step in the second functional, once it is predicted to gain under 4 meV more in the first or 8 meV in the second, and that gain is counted. One that runs out of steps may have up to 50 meV left. The size correction (after Kumagai and Oba) uses a static permittivity of 5.5 to 6.1 by axis. Of three sites it is on the one that is lowest at a charge of −2, by 2.55 and 2.77 eV in PBEsol. Its other charges were started only there, and on another site its levels may differ.", "The band edges are HSE06's, by our DFT code, 7.6 eV apart. Aligned by the mean electrostatic potential, HSE06's valence-band top lies 0.84 eV below r²SCAN's, and its conduction-band bottom 0.27 eV above r²SCAN's, whose gap is 6.53 eV with the supercell's settings. Unless it is said below, a deep level stays put while those edges move, so its depth changes by that edge's shift.", "The defect's levels aren't settled, since at a charge of +4 a run didn't finish or didn't settle, and at a charge of +2 the whole cell rearranged. Started from the same rearrangement, the perfect supercell gains nothing that matters in PBEsol, so the rearrangement is the defect's own, and reaches too far for this cell.", "The study goes on without counting those runs of the defect, so none of the numbers below is settled. As the Fermi level rises through the gap, the defect's charge goes from +2 to +1, then 0, then −1, then −2. (+2/+1) lies 1.46 eV above the valence-band top and 6.18 eV below the conduction-band bottom. (+1/0) lies 2.70 eV above the valence-band top and 4.94 eV below the conduction-band bottom. (0/−1) lies 3.36 eV above the valence-band top and 4.28 eV below the conduction-band bottom. (−1/−2) lies 5.76 eV above the valence-band top and 1.89 eV below the conduction-band bottom.", "At a charge of −2, it has 2 P at 1.64 Å, where O had 2 P at 1.62 Å, and lies 0.3 Å off the site. At a charge of −1, with one unpaired electron and 65% of the atoms' spin on one C, it has 2 P at 1.70 Å, where O had 2 P at 1.62 Å, and lies 0.3 Å off the site. At a charge of 0, it has 2 P at 1.70 to 1.73 Å, where O had 2 P at 1.62 Å, and lies 0.5 Å off the site. At a charge of +1, with one unpaired electron and 69% of the atoms' spin on one C, it has 1 O at 1.48 Å and 2 P at 1.69 to 1.78 Å, where O had 2 P at 1.62 Å, and lies 0.6 Å off the site. At a charge of +2, it has 2 O at 1.44 to 1.56 Å and 1 P at 1.78 Å, where O had 2 P at 1.62 Å, and lies 1.4 Å off the site, and 3 O atoms have moved 0.7 to 0.9 Å off their sites.", "Formation energy, not settled: 4.18 eV with the Fermi level in mid-gap (0.48 eV at the valence-band top and −1.53 eV at the conduction-band bottom), under the conditions of growth that favour the defect most, with chemical potentials, counted from the elements at 0 K, of 0.00 eV for C and −3.30 eV for O, in equilibrium with elemental C, elemental P, solid KPO₃ from the Materials Project and solid Sr₂P₂O₇ from the Materials Project. Where the energy is below zero, the defect would form until it had moved the Fermi level.", "At a charge of 0 the defect can capture an electron from the conduction-band bottom, which frees 4.28 eV. Its luminescence isn't settled, since its levels aren't, so these numbers are only for information. The atoms then move, by 3.8 amu^½ Å in mass-weighted distance, and give 1.93 eV to phonons, so the emission peaks at 2.36 eV. Of that relaxation, 0.46 eV is the correction for the cell's size, mostly for the ions' polarisation beyond it. The motion and its forces are only those within the cell. By the forces that set off that motion, the phonons' mean energy is 71 meV, and so the Huang–Rhys factor is 27. That makes the band 0.87 eV wide at half its height in the cold, and 0.93 eV at 300 K. The two states' parabolas cross 0.72 eV up, which is the classical barrier to capture without light. Any error in HSE06's gap passes into these energies.", "At a charge of +4 and +2 at least one starting structure didn't settle, or rearranged the whole cell, and is left out.", "These further numbers aren't settled. Another state at a charge of +2 isn't counted, since the whole cell rearranged. If it is counted, then by r²SCAN's own states, at +4, +3, +2, +1, 0, −1 and −2, (+2/+1) lies 2.51 eV above the valence-band top."]}, "run_times": {"this_property": ["Our DFT code, r²SCAN single point (19 atoms, 45 k-points): 7 s on 4 vCPUs (Intel Xeon).", "Our DFT code, HSE06 single point with band energies (19 atoms, 16 k-points, bands at 1 k-point): 42 s on 16 vCPUs (Intel Xeon).", "Our DFT code, r²SCAN single point with band energies (19 atoms, 4×4×4 k-mesh, bands at 4 k-points): 13 s on 4 vCPUs (Intel Xeon).", "Our DFT code, r²SCAN DFPT Γ-point phonons, permittivity and Born charges with their ground state (19 atoms, 45 k-points): 7.2 min on 16 vCPUs (Intel Xeon).", "pydefect, finite-size charge corrections, 26 runs: 2 to 4 s each on 4 vCPUs (AMD EPYC), summing to 77 s.", "Its runs, timed or not, include those on the perfect crystal, and any on an element, but not those behind its hull of competing phases."]}}